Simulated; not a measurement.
{"formula": "HgAsP", "space_group": "P3m1", "property": "effective masses", "method": {"name": "r²SCAN+rVV10 without spin–orbit coupling or phonons, as the bare bands' conductivity masses, averaged over each edge's carriers at 300 K", "program": "The DFT code and BoltzTraP2 26.3.1", "known_error": "In our tests against HSE06 with spin–orbit coupling, r²SCAN's mean masses were 8% off for the electrons of 12 semiconductors and 13% off for the holes of nine, which were mostly too light."}, "notes": ["A carrier's mass is the harmonic mean over directions.", "The distance to the next band is the least at one k-point, among the states within 0.1 eV of the edge.", "Spin–orbit coupling on its heavy atoms can change the masses markedly.", "The remaining notes are on the crystal's structure and ground state.", "Without spin–orbit coupling, a narrow gap in r²SCAN+rVV10 of a compound of Sb, Te, Hg or Tl can be too wide as well as too narrow."], "structure": {"cell": {"a": 3.414, "c": 7.417}, "sites": [["Hg", "1a", 0, 0, 0], ["As", "1b", "1/3", "2/3", 0.4239], ["P", "1c", "2/3", "1/3", 0.6001]], "relaxed_in": "r²SCAN+rVV10", "starting_structure": "a calculated one from the Alexandria database"}, "values": {"electron_mass_mₑ": 0.17, "electron_masses_by_direction_mₑ": {"in the ab plane": 0.13, "along c": 0.32}, "electron_density_of_states_mass_mₑ": 0.59, "effective_density_of_conduction_states_at_300_K_per_cm3": 1.1e+19, "conduction_bottom_at": "M", "distance_to_the_next_conduction_band_eV": 1.01, "hole_mass_mₑ": 0.33, "hole_masses_by_direction_mₑ": {"in the ab plane": 4.4, "along c": 0.12}, "hole_density_of_states_mass_mₑ": 2.3, "effective_density_of_valence_states_at_300_K_per_cm3": 8.7e+19, "valence_top_at": "Γ", "distance_to_the_next_valence_band_eV": 0.93}, "ground_state": {"method": "r²SCAN+rVV10", "program": "dft", "energy_above_hull_meV_per_atom": 66, "magnetic_order": "none"}, "run_times": {"this_property": ["r²SCAN+rVV10 single point with band energies, 6 runs (3 atoms, 405 k-points): from 7 s (bands at 1 k-point) to 14 s (bands at 262 k-points) on 4 vCPUs (AMD EPYC), summing to 65 s.", "BoltzTraP2, band interpolation and Boltzmann transport (3 atoms, 2 bands, 613 irreducible k-points): 13 s on 4 vCPUs (AMD EPYC).", "Together these used 5.2 vCPU-minutes."]}}